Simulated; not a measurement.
{"defect": "a dangling bond on Si, backed by three C", "passivant": "N in place of the Si", "place": "0.7 Å into the 4H-SiC from interface 1, the Si face, (0001), of 4H-SiC under nitrided SiO₂", "stack": "nitrided SiO₂ on the polar faces of 4H-SiC", "series": ["one dangling bond's passivants (at H183, a dangling bond on Si, backed by three C) in a stack of nitrided SiO₂ on the polar faces of 4H-SiC, by the passivant"], "model": "The clean cell has 283 atoms and is 11.1 × 11.1 Å in the plane. It repeats 15 Å of 4H-SiC and 12 Å of amorphous SiO₂, with no vacuum. In the plane the 4H-SiC has r²SCAN's lattice constant (a = 3.078 Å). The film is one small, fully bonded network of about 2.3 g/cm³, which stands in for the glass. It has five N atoms near interface 1, but its band edges and permittivity are taken as the pure oxide's. Interface 1 has six Si–O and five Si–N bonds to the film, with one C adatom on three Si. Interface 2 has three C–Si and three C–O bonds to the film, with eight threefold N atoms in place of C. The cell is one of 48 networks that were annealed by switching bonds under a model of springs, with three H atoms on chosen sorts of site. The learned potential PET-MAD relaxed the lowest, and r²SCAN chose among eight for a low energy, a clean gap, a small field in the channel and a usual density. The cell was aged until 47 anneals and pushes with PET-MAD proposed nothing that r²SCAN put 0.01 eV lower. r²SCAN then relaxed its atoms and its period. A real interface has many local structures, and this is only one.", "method": "Plane-wave PAW DFT in our DFT code, with waves that fade out about a cutoff of 510 eV and end at 561, the one k-point (¼, ¼, ¼) and 0.01 eV of Gaussian smearing. The meta-GGA r²SCAN and the screened hybrid HSE06 each relaxed all the atoms, at a fixed lattice. The learned potential PET-MAD, which knows no charge, relaxed 12 starts of the bare defect and 17 with the passivant, and proposed their forms. Rough neutral single points, and then the relaxed states' orbitals, suggested which charges could be stable with the Fermi level between about -1.6 and 4.7 eV on HSE06's scale below. No charge past ±4 was tried, nor past ±2 in a cell that differs from the clean one only by an O atom or an added H. r²SCAN relaxed the likeliest forms, and any that were built by rule, with the charge +1, 0 or −1 when bare and +4, +3, +2, +1, 0, −1 or −2 with the passivant. HSE06 relaxed the lowest of them, and further starts. Each charge's lowest state was then solved again with a free spin and a search for lower electronic states. A charge counts only if it stays at the defect, and its periodic images are removed by this study's own solution of Komsa and Pasquarello's model for layered dielectrics. The single points are only of the charges that HSE06 holds. So small a cell can't show a shallow level. A layer's band edges are calculated apart, in the same functional on a k-mesh, and lined up by the potential at its inner atoms. They are the bulk material's, and lack a thin layer's confinement, though a monolayer's are those of the lone sheet. A crystal's have r²SCAN's shift from spin–orbit coupling, which nothing else has, and a glass's lie in the tails of its bands. No energy has vibrations or temperature.", "known_errors": "Against 10 measured activation energies of H₂'s reaction with dangling bonds and of the H's loss, with zero-point terms, HSE06 was 0.35 eV off on average (16% of their size). That missed our marks, but beat predicting no change between like cases. The others' mean misses were: HISS 0.36 eV (17%), r²SCAN 0.39 eV (18%). At the Si and Ge of a channel, its barriers counted from H₂ in the gas were on average 0.33 eV too low (21%), and its energies to free an H atom 0.48 eV too high (18%). Some of the measured barriers count from H₂ dissolved in the oxide, which could move that first error by 0.1 eV (6%) either way. Those are all in Si, SiGe, SiC or SiO₂, and no other material's, passivant's or step's energy was checked. r²SCAN's anharmonic X–H stretches were on average 2.6% from 12 measured ones, some of them on free surfaces. That failed our check, as it did no better between like cases than predicting no change. Against 10 measured levels of dangling bonds at Si and SiC under SiO₂, HSE06 was 0.58 eV off on average (28% of the gap). That failed our check, as it did no better between like cases than predicting no change. On Si its +1/0 levels were on average 0.31 eV too low (28%), and its 0/−1 levels 0.13 eV too high (12%). On SiC those of a C adatom over a second-layer C, which may not be the measured centre, were 2.01 eV too high (62%). On the hollow site, which was tried afterwards, its +1/0 level was 0.43 eV too low (13%), and its 0/−1 level 0.92 eV too high (28%). Against 46 measured levels of main-group defects in bulk crystals, placed in the middle of such stacks' channels, HSE06 gave a value for 43, and was 0.13 eV off on average (7% of the gap). That missed our marks, but beat predicting no change between like cases. Against 24 measured levels of transition metals placed likewise, HSE06 was 0.18 eV off on average (13% of the gap). That passed our check. Against 9 measured levels in insulators, which are less surely assigned, HSE06 gave a value for 7, and was 0.54 eV off on average (8% of the insulator's calculated gap), mostly too low. That missed our marks, but beat predicting no change between like cases. Against 36 measured valence offsets at insulators, HSE06 was 0.73 eV off on average (36% of their size), mostly too low. That missed our marks, but beat predicting no change between like cases. HSE06's isotropic hyperfine couplings were a median of 22% from 9 measured ones. That missed our marks, but beat predicting no change between like cases. A 4×4 k-mesh moved r²SCAN's formation energies of seven defects by up to 0.03 eV (about 1%) in a stack on Si that is 12 Å wide, and a Si vacancy's by 0.18 eV (about 5%) in one of 11 Å. The search for forms had one round unless the method says two, and it can miss a lower one, above all in a glass. After one round, a harder search put some charge over 0.1 eV lower in r²SCAN in 18 of 70 random defects, by 0.55 eV on average (19% of those formation energies) and up to 1.3. After two, a third round did so in 8 of 50 others, by 0.47 eV on average (23% of those formation energies) and up to 1.0. A state with fewer than two unpaired electrons had our DFT code's light search for lower electronic states, and its standard one lowered none of 180 such states. In 139 defects, VASP's r²SCAN levels on the same structures differed by 0.02 eV on average (0.8% of the first layer's HSE06 gap). In 73 cases drawn at random, a wider search from another seed found a passivated form over 0.1 eV lower in r²SCAN for 21, by up to 3.44 eV (74% of its binding energy). In 69 cases, VASP's r²SCAN binding energy on the same structures differed by 0.03 eV on average (0.5%).", "notes": ["With the passivant: At a level outside the gap of 4H-SiC, one of the two charges would in time give its carrier to those bands. It stays at the defect here, since this thin cell's gap is wider or its own atoms hold it."], "conventions": "Edges, levels and orbitals count from each functional's own valence edge of 4H-SiC, where that layer comes nearest to the bare defect. A built-in field makes that edge vary with depth, which moves any energy that changes the charge. A binding energy is what it takes to remove the passivant, and a reaction energy is negative where passivation gives energy off. A solid element has its r²SCAN structure, a dense k-mesh, and no spin unless it's Cr, Mn, Fe, Co or Ni. An energy at an edge or at mid-gap has the Fermi level there in 4H-SiC, and each defect in its lowest held charge. Atoms keep their numbers in the clean stack, added ones follow those, and z runs across the layers. Each near atom is at its periodic image nearest the defect, so a bond may cross the cell's edge. An IAO charge is an atom's charge in our DFT code's intrinsic atomic orbitals.", "band_edges_eV": {"HSE06": {"4H-SiC": {"valence": 0.0, "conduction": 3.13}, "amorphous SiO₂": {"valence": -2.55, "conduction": 4.92}}, "HISS": {"4H-SiC": {"valence": 0.0, "conduction": 3.67}, "amorphous SiO₂": {"valence": -2.93, "conduction": 5.61}}, "TASK": {"4H-SiC": {"valence": 0.0, "conduction": 2.96}, "amorphous SiO₂": {"valence": -2.38, "conduction": 6.11}}, "r²SCAN": {"4H-SiC": {"valence": 0.0, "conduction": 2.6}, "amorphous SiO₂": {"valence": -2.12, "conduction": 4.25}}, "G₀W₀ from HSE06, in the bulk crystal, on HSE06's scale, with no like correction to the defect's levels": {"known_error": "G₀W₀'s edges aren't shown to be better than the hybrids'. It has no vertex terms or vibrations, its gap of Si is 1.41 eV, or 26% over the 1.12 measured at room temperature, and a start from r²SCAN made seven crystals' gaps 6 to 15% narrower.", "4H-SiC": {"valence": -0.68, "conduction": 3.01}}}, "reaction_energy_at_mid-gap_eV": {"exchanging atoms with N₂ molecules and Si": {"HSE06": 3.22, "HISS": 3.54, "r²SCAN": 3.25}}, "effect on the gap of 4H-SiC": {"bare, it has a deep level in the gap; with the passivant, it has a deep level in the gap": ["HSE06", "HISS", "TASK", "r²SCAN"]}, "lowest_held_charges_as_the_Fermi_level_rises_through_that_gap": {"bare": {"HSE06": ["+1", "0", "−1"], "HISS": ["+1", "0", "−1"], "TASK": ["+1", "0", "−1"], "r²SCAN": ["+1", "0", "−1"]}, "passivated": {"HSE06": ["+1", "0"], "HISS": ["+1", "0", "−1"], "TASK": ["+1", "0", "−1", "−2"], "r²SCAN": ["+1", "0", "−1"]}}, "charge_transition_levels_eV": {"bare": {"+1/0": {"HSE06": 1.54, "HISS": 1.82, "TASK": 1.16, "r²SCAN": 1.07}, "0/−1": {"HSE06": 2.83, "HISS": 3.31, "TASK": 2.61, "r²SCAN": 2.44}}, "passivated": {"+2/+1": {"HSE06": -0.27, "HISS": -0.28, "TASK": -0.46, "r²SCAN": -0.39}, "+1/0": {"HSE06": 0.86, "HISS": 1.11, "TASK": 0.51, "r²SCAN": 0.54}, "0/−1": {"HSE06": 3.17, "HISS": 3.5, "TASK": 2.55, "r²SCAN": 2.55}, "−1/−2": {"HSE06": 3.33, "HISS": 3.81, "TASK": 2.95, "r²SCAN": 2.93}}}, "agreement_of_the_functionals": {"all_give_the_reaction_with_the_elements_one_sign": true}, "bare_at_mid-gap_in_HSE06": [{"charge": "0", "net_spin_moment_mu_B": 1, "atoms": [{"atom": "Si177", "bonds_angstrom": {"C163": 1.895, "C161": 1.901, "C164": 1.902}, "bond_angles_degrees": [109.5, 110.6, 111.8], "iao_charge": 0.75, "iao_charge_in_the_clean_stack": 0.9}], "largest_move_of_a_host_atom_angstrom": {"within 5 Å": 0.02, "beyond": 0.01}, "hirshfeld_spins": {"Si177": 0.59}, "hyperfine_couplings_MHz": [{"atom": "Si177", "isotope": "Si-29", "isotropic": -592.8, "principal_values": [-737.1, -521.0, -520.4]}, {"atom": "C161", "isotope": "C-13", "isotropic": 28.4, "principal_values": [23.0, 23.3, 39.0]}, {"atom": "Si146", "isotope": "Si-29", "isotropic": -29.5, "principal_values": [-34.9, -27.2, -26.3]}, {"atom": "Si149", "isotope": "Si-29", "isotropic": -29.6, "principal_values": [-34.9, -27.3, -26.6]}], "localised_orbitals": [{"eV": 0.98, "spin": "up", "filling": 1.0, "share_on_the_near_atoms": 0.86, "largest_shares": {"Si177": 0.51, "C161": 0.08}}, {"eV": 3.31, "spin": "down", "filling": 0.0, "share_on_the_near_atoms": 0.78, "largest_shares": {"Si177": 0.43}}], "included_correction_for_periodic_images_eV": 0.0}], "passivated_in_HSE06": [{"charge": "+2", "net_spin_moment_mu_B": 0, "atoms": [{"atom": "N284", "bonds_angstrom": {"C163": 1.464, "C164": 1.474, "C161": 1.503}, "bond_angles_degrees": [118.8, 119.3, 119.7], "iao_charge": 0.1}], "new_bonds_angstrom": {"C161–N284": 1.5, "C163–N284": 1.46, "C164–N284": 1.47}, "largest_move_of_a_host_atom_angstrom": {"within 5 Å": 0.32, "beyond": 0.11}, "localised_orbitals": [{"eV": 0.07, "spin": "both", "filling": 0.0, "share_on_the_near_atoms": 0.78, "largest_shares": {"N284": 0.25, "C163": 0.1, "C164": 0.1, "C161": 0.08}}], "included_correction_for_periodic_images_eV": 0.29}, {"charge": "+1", "net_spin_moment_mu_B": 1, "atoms": [{"atom": "N284", "bonds_angstrom": {"C163": 1.525, "C164": 1.539, "C161": 1.548}, "bond_angles_degrees": [117.9, 118.7, 119.2], "iao_charge": 0.0}], "new_bonds_angstrom": {"C161–N284": 1.55, "C163–N284": 1.52, "C164–N284": 1.54}, "largest_move_of_a_host_atom_angstrom": {"within 5 Å": 0.28, "beyond": 0.08}, "hirshfeld_spins": {"N284": 0.45, "C163": 0.07, "C164": 0.07}, "hyperfine_couplings_MHz": [{"atom": "N284", "isotope": "N-14", "isotropic": 46.5, "principal_values": [16.4, 16.4, 106.6]}, {"atom": "Si148", "isotope": "Si-29", "isotropic": -35.2, "principal_values": [-50.6, -27.5, -27.5]}, {"atom": "Si149", "isotope": "Si-29", "isotropic": -31.7, "principal_values": [-45.8, -24.7, -24.7]}, {"atom": "C163", "isotope": "C-13", "isotropic": -10.2, "principal_values": [-19.3, -17.2, 5.9]}], "localised_orbitals": [{"eV": 1.09, "spin": "down", "filling": 0.0, "share_on_the_near_atoms": 0.83, "largest_shares": {"N284": 0.38, "C163": 0.08, "C164": 0.07, "C161": 0.07}}], "included_correction_for_periodic_images_eV": 0.09}, {"charge": "0", "net_spin_moment_mu_B": 0, "atoms": [{"atom": "N284", "bonds_angstrom": {"C163": 1.577, "C161": 1.591, "C164": 1.593}, "bond_angles_degrees": [115.0, 115.9, 116.5], "iao_charge": -0.27}], "new_bonds_angstrom": {"C161–N284": 1.59, "C163–N284": 1.58, "C164–N284": 1.59}, "largest_move_of_a_host_atom_angstrom": {"within 5 Å": 0.25, "beyond": 0.06}, "localised_orbitals": [{"eV": 0.56, "spin": "both", "filling": 1.0, "share_on_the_near_atoms": 0.83, "largest_shares": {"N284": 0.4, "C163": 0.08, "C164": 0.08, "C161": 0.07}}], "included_correction_for_periodic_images_eV": 0.0, "near_atoms_angstrom": {"N284": [0.0, 0.0, 0.0], "C163": [1.12, -1.04, -0.38], "C161": [-1.5, -0.46, -0.27], "C164": [0.35, 1.52, -0.34], "Si146": [-1.69, -0.5, -2.19], "Si149": [0.4, 1.71, -2.23], "Si148": [1.26, -1.19, -2.25], "Si179": [2.89, -0.63, 0.29], "Si176": [0.91, -2.85, 0.25], "Si174": [-2.94, 0.71, 0.27], "Si180": [2.05, 2.23, 0.28], "Si169": [-0.88, 2.9, 0.29], "Si173": [-2.09, -2.26, 0.4], "C130": [-0.43, -1.72, -2.85], "C132": [-1.3, 1.22, -2.85], "C135": [1.71, 0.52, -2.86], "N186": [2.77, -0.43, 2.01]}}, {"charge": "−1", "net_spin_moment_mu_B": 1, "atoms": [{"atom": "N284", "bonds_angstrom": {"C161": 1.512, "C163": 1.514}, "bond_angles_degrees": [123.5], "iao_charge": -0.34}], "new_bonds_angstrom": {"C161–N284": 1.51, "C163–N284": 1.51}, "largest_move_of_a_host_atom_angstrom": {"within 5 Å": 0.22, "beyond": 0.05}, "hirshfeld_spins": {"N284": 0.53, "C164": 0.13}, "hyperfine_couplings_MHz": [{"atom": "C164", "isotope": "C-13", "isotropic": 103.9, "principal_values": [89.2, 89.3, 133.0]}, {"atom": "N284", "isotope": "N-14", "isotropic": 58.7, "principal_values": [25.5, 25.9, 124.8]}, {"atom": "Si173", "isotope": "Si-29", "isotropic": -48.7, "principal_values": [-55.7, -45.7, -44.6]}, {"atom": "Si176", "isotope": "Si-29", "isotropic": -44.7, "principal_values": [-52.1, -41.3, -40.5]}], "localised_orbitals": [{"eV": 0.66, "spin": "down", "filling": 1.0, "share_on_the_near_atoms": 0.8, "largest_shares": {"N284": 0.35, "C161": 0.12, "C163": 0.11}}, {"eV": 0.66, "spin": "up", "filling": 1.0, "share_on_the_near_atoms": 0.76, "largest_shares": {"N284": 0.3, "C163": 0.1, "C164": 0.09, "C161": 0.08}}, {"eV": 1.37, "spin": "down", "filling": 1.0, "share_on_the_near_atoms": 0.74, "largest_shares": {"C164": 0.36, "N284": 0.16}}, {"eV": 1.8, "spin": "up", "filling": 1.0, "share_on_the_near_atoms": 0.74, "largest_shares": {"C164": 0.36, "N284": 0.22}}, {"eV": 3.83, "spin": "down", "filling": 0.0, "share_on_the_near_atoms": 0.62, "largest_shares": {"N284": 0.29, "C164": 0.09}}], "included_correction_for_periodic_images_eV": 0.1}, {"charge": "−2", "net_spin_moment_mu_B": 0, "atoms": [{"atom": "N284", "bonds_angstrom": {"C161": 1.527, "C163": 1.527}, "bond_angles_degrees": [122.8], "iao_charge": -0.6}], "new_bonds_angstrom": {"C161–N284": 1.53, "C163–N284": 1.53}, "largest_move_of_a_host_atom_angstrom": {"within 5 Å": 0.22, "beyond": 0.05}, "localised_orbitals": [{"eV": 1.18, "spin": "both", "filling": 1.0, "share_on_the_near_atoms": 0.85, "largest_shares": {"N284": 0.43, "C163": 0.12, "C161": 0.12}}, {"eV": 1.94, "spin": "both", "filling": 1.0, "share_on_the_near_atoms": 0.63, "largest_shares": {"C164": 0.47}}, {"eV": 2.79, "spin": "both", "filling": 1.0, "share_on_the_near_atoms": 0.8, "largest_shares": {"N284": 0.44, "C164": 0.07}}], "included_correction_for_periodic_images_eV": 0.39}], "higher_forms_with_the_passivant": {"charge −1": {"r²SCAN": [{"eV_higher": 0.09, "net_spin_moment_mu_B": 1, "new_bonds_angstrom": {"C163–N284": 1.53, "C164–N284": 1.53}}]}, "charge −2": {"r²SCAN": [{"eV_higher": 0.23, "net_spin_moment_mu_B": 0, "new_bonds_angstrom": {"C163–N284": 1.54, "C164–N284": 1.53}}]}}, "charges_tried_and_not_held_with_the_passivant": {"r²SCAN": {"+4": "a hole lay in the stack's own filled states, wholly or in part", "+3": "a hole lay in the stack's own filled states, wholly or in part"}}, "run_times": ["r²SCAN relaxation in our DFT code, 20 runs (282 to 283 atoms): 42 to 512 s each on 16 vCPUs (AMD EPYC, Intel Xeon).", "search of the defect's forms with the learned potential PET-MAD, 2 runs (282 atoms): 247 to 349 s each on 16 vCPUs (AMD EPYC).", "r²SCAN single point with a search for lower states in our DFT code, 9 runs (282 to 283 atoms): 96 to 698 s each on 16 vCPUs (AMD EPYC, Intel Xeon Platinum 8259CL).", "r²SCAN rough single points on the proposed forms in our DFT code, 4 runs (282 atoms): 16 to 77 s each on 16 vCPUs (AMD EPYC).", "HSE06 relaxation in our DFT code, 4 runs (282 to 283 atoms): 199 to 584 s each on 16 vCPUs (AMD EPYC).", "HSE06 single point with a search for lower states in our DFT code, 2 runs (282 to 283 atoms): 32 to 34 s each on one H100.", "HSE06 relaxation in our DFT code, 3 runs (282 atoms): 15 to 24 s each on one H200.", "HSE06 single point with a search for lower states in our DFT code, 3 runs (282 atoms): 29 to 41 s each on one H200.", "HISS single point with a search for lower states in our DFT code, 4 runs (282 to 283 atoms): 46 to 56 s each on one H200.", "TASK single point with a search for lower states in our DFT code, 9 runs (282 to 283 atoms): 86 to 720 s each on 16 vCPUs (AMD EPYC, Intel Xeon).", "HSE06 relaxation in our DFT code, 2 runs (282 atoms): 14 to 21 s each on one H100.", "HSE06 single point with a search for lower states in our DFT code, 4 runs (282 atoms): 827 to 965 s each on 32 vCPUs (AMD EPYC 9755).", "HISS single point with a search for lower states in our DFT code, 5 runs (282 atoms): 46 to 49 s each on one H100."]}